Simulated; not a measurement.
{"formula": "Pd6AuIn5", "space_group": "Immm", "property": "Bader charges", "method": {"name": "r²SCAN, with Bader's analysis of the density", "program": "our DFT code", "known_error": "In our tests on over 100 crystals, our DFT code's and VASP's mean charges of an element differed by 0.01 e in the median, and by about 0.3 e at most, in perchlorates, where our DFT code's match a calculation with all the electrons."}, "notes": ["Sites are numbered by element in the order of the structure's list, and are given only where an element's atoms differ by 0.05 e or more.", "A Bader charge is not an oxidation state: in a salt it's usually smaller, and in an alloy it also counts how the atoms share the space.", "Our own script averages the atoms' charges, and gives any maximum of the density on a bond between two like atoms of a non-metal or metalloid to those atoms.", "Electrons between the atoms, as in an electride, count as an atom's unless the density has a maximum there.", "The values leave out spin–orbit coupling."], "values": {"mean_charges_e": {"Pd": -0.51, "Au": -0.39, "In": 0.69}, "charges_of_unlike_sites_e": {"Pd1": -0.47, "Pd2": -0.52, "In1": 0.69, "In2": 0.71, "In3": 0.66}, "mean_basin_volumes_Å3": {"Pd": 17.9, "Au": 19.8, "In": 15.8}}, "structure": {"cell": {"a": 4.523, "b": 6.709, "c": 13.595}, "sites": [["Pd", "4g", 0, 0.2666, 0], ["Pd", "8l", 0, 0.2414, 0.328], ["Au", "2b", 0, 0.5, 0.5], ["In", "2c", 0.5, 0.5, 0], ["In", "4i", 0, 0, 0.1555], ["In", "4j", 0.5, 0, 0.3306]], "relaxed_in": "r²SCAN", "starting_structure": "a calculated one from the Alexandria database"}, "ground_state": {"method": "r²SCAN", "program": "our DFT code", "energy_above_hull_meV_per_atom": 8, "magnetic_order": "none"}, "run_times": {"this_property": ["Our DFT code, r²SCAN single point with Bader charges (12 atoms, 432 k-points): 43 s on 4 vCPUs (AMD EPYC)."]}}